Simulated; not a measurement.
{"fragment": "cyclo[CH(O)CHCHCHCHCH]", "formula": "C6H6O", "face": "Mo(111)", "about": "Part of a network of reactions for the thermal atomic layer deposition of Mo on itself. The slab was cut from the crystal at rev-vdW-DF2's lattice (a = 3.149 Å), and is 9.7 Å thick, with its lowest 50% of atoms held. In rev-vdW-DF2 its surface energy is 8% above that of the lowest face that was tried, (110). In rev-vdW-DF2's tests of this slab with Cl, CO and an adatom, a finer k-mesh than the energies' moved an energy of adsorption by up to 0.03 eV (1.5%), a wider cell (where the site was the same) by 0.010 eV (0.6%), and more held layers by 0.06 eV (3.7%), where the percentages are of those energies' mean size.", "method": "Plane-wave PAW DFT. rev-vdW-DF2 made the structures and vibrations, from starts that learned potentials proposed, and r²SCAN+rVV10, optB88-vdW and RPBE are single points on those structures. optB88-vdW is close kin to rev-vdW-DF2, so their agreement shows little, and RPBE has no dispersion, so it binds large fragments too weakly. A star marks what is adsorbed. Each fragment is alone in its cell on a clean face, where a film that grows is crowded and rough. Energies are electronic, with no zero-point energy unless they say so. The slab is Mo84, with its lowest 42 atoms held, in a cell of 1.20 nm² by 27.5 Å, with a dipole correction. Its k-mesh is 2×2 shifted for structures and 3×3 shifted for energies, which are extrapolated from a Gaussian smearing of 0.2 eV. Each energy had a search for lower electronic states. rev-vdW-DF2's also tested for a magnet, and the other methods have spin only where it found one. Free molecules and solids were relaxed in rev-vdW-DF2 too, in cells and meshes of their own, and each method has one cutoff for them and the slab. Atoms count as bonded within 1.22 times the sum of their covalent radii plus 0.1 Å, and hollows of different stacking aren't told apart. Wavenumbers are with the slab held still, so by the reduced mass the stretch of a bond to one of its atoms is too low, by up to about half where that atom is much the lighter.", "search": "The learned potential PET-MAD relaxed 112 starts, which were made by docking it at random sites. It then tried 96 changes to the lowest. Another learned potential relaxed 144 more starts. DFT relaxed 5 of the proposed structures.", "known_errors": ["Against 9 binding energies of H, O and small molecules on Ru, Rh and Ir, derived from measurements, the mean absolute error was 0.33 eV (29% of the mean size) in rev-vdW-DF2, 0.49 (43%) in r²SCAN+rVV10, 0.33 (29%) in optB88-vdW and 0.29 (25%) in RPBE. In rev-vdW-DF2, all of them were too strong. RPBE's error is mostly that of NH₃ and two alkanes, which it binds too weakly or not at all. In rev-vdW-DF2, 7 differences between them of over 0.2 eV (0.61 on average) were 25% off, and 100% had the right sign. So rev-vdW-DF2 missed our pass mark (0.2 eV and 25%, with differences under 50% off and 85% right in sign). Trends between faces are barely tested. No measured case had a halogen, a precursor or a large ligand, or was on Mo or a compound.", "A random 75 early fragments were searched again, about three times as hard and from another seed. In rev-vdW-DF2 that found a state over 0.1 eV lower (3% of a mean formation energy) in 6 of them, by at most 0.8 eV. The larger ones among them had had about 50 to 65 starts on PET-MAD, where later ones have 112."], "first_starts_that_became_something_else_on_PET-MAD": {"cyclo[C(O)CHCHCHCHCH]* + H*": 17, "CHCHCHCHCHCHO*": 3, "cyclo[CCHCH(O)CHCHCH]* + H*": 3, "[CH]1[CH][CH][CH]2[O][CH]2[CH]1*": 2, "others": 6}, "formation_energy_eV": {"reaction": "H2O(g) + 6 CH4(g) → cyclo[CH(O)CHCHCHCHCH]* + 10 H2(g)", "rev-vdW-DF2": 4.24, "r²SCAN+rVV10": 4.77, "optB88-vdW": 4.26, "RPBE": 6.84, "range": "2.60 eV, 52% of their mean size (0.53 eV without RPBE)", "signs": "agree"}, "in_rev-vdW-DF2": {"bonded": "O to 2 Mo; C to 2 Mo (×3); C to 1 Mo (×2)", "bonds_to_the_slab_Å": {"O1–Mo(s)": [2.12, 2.15], "C4–Mo(s)": [2.31, 2.46], "C6–Mo(s)": [2.42, 2.62], "C8–Mo(s)": [2.18], "C10–Mo(s)": [2.41, 2.62], "C12–Mo(s)": [2.29]}, "own_bonds_Å": {"O1–C2": 1.46, "C2–C4": 1.54, "C4–C6": 1.47, "C6–C8": 1.44, "C8–C10": 1.44, "C2–C12": 1.54, "C10–C12": 1.49}, "bader_charge_e": -1.77, "bader_charges_e": {"O1": -1.08, "C2": 0.46, "C4": -0.33, "C6": -0.2, "C8": -0.2, "C10": -0.22, "C12": -0.29}, "work_function_eV": {"clean": 4.27, "with_it": 3.85}, "d_band_centre_of_the_bonded_atoms_when_clean_eV": -0.15, "largest_move_of_a_slab_atom_Å": 0.17, "wavenumbers_cm-1": "122 154 203 240 273 317 349 372 426 467 525 548 595 675 745 762 812 852 878 893 919 944 994 1051 1079 1124 1172 1231 1236 1261 1307 1353 1365 2680 2801 2842 3029 3044 3059", "poses_and_their_eV_above_it_on_the_structures_mesh": [["O to 2 Mo; C to 2 Mo (×3); C to 1 Mo (×2)", 0.0], ["O to 2 Mo; C to 1 Mo (×3); C to 2 Mo (×2)", 0.03], ["O to 1 Mo; C to 1 Mo (×3); C to 2 Mo (×2)", 0.08], ["O to 2 Mo; C to 1 Mo (×5)", 0.11], ["O to 2 Mo; C to 2 Mo (×3); C to 1 Mo (×2)", 0.19]], "structure_Å": "O1 0.00 0.00 1.29; C2 1.32 0.03 1.90; H3 1.14 0.08 3.00; C4 1.95 -1.34 1.60; H5 1.42 -2.13 2.18; C6 3.40 -1.42 1.86; H7 3.80 -2.35 2.27; C8 4.11 -0.22 2.21; H9 5.06 -0.29 2.75; C10 3.61 1.08 1.81; H11 4.15 1.93 2.23; C12 2.16 1.27 1.55; H13 1.81 2.13 2.19; Mo(s) -0.58 0.68 -0.66; Mo(s) 0.27 -1.71 0.06; Mo(s) 2.76 -2.17 -0.56; Mo(s) 4.60 -0.29 0.09; Mo(s) 3.62 2.08 -0.61; Mo(s) 1.12 2.64 0.03"}, "run_times": ["a search for a fragment's poses with the learned potential PET-MAD (97 atoms): 652 s on 16 vCPUs (AMD EPYC).", "relaxations with a learned potential, and not DFT (97 atoms): 22 s on one shared H100.", "rev-vdW-DF2 relaxation of a slab, 6 runs (84 to 97 atoms): 71 to 501 s each on 16 vCPUs (AMD EPYC, Intel Xeon).", "rev-vdW-DF2 single point on a slab, with a search for lower electronic states, 4 runs (84 to 97 atoms): 73 to 803 s each on 16 vCPUs (AMD EPYC, Intel Xeon).", "r²SCAN+rVV10 single point on a slab, with a search for lower electronic states, 2 runs (84 to 97 atoms): 220 to 678 s each on 16 vCPUs (AMD EPYC, Intel Xeon).", "optB88-vdW single point on a slab, with a search for lower electronic states, 2 runs (84 to 97 atoms): 70 to 91 s each on 16 vCPUs (AMD EPYC).", "RPBE single point on a slab, with a search for lower electronic states, 2 runs (84 to 97 atoms): 80 to 114 s each on 16 vCPUs (AMD EPYC, Intel Xeon).", "rev-vdW-DF2 force constants of an adsorbate by finite differences in the DFT code, 3 runs (97 atoms): 994 to 1,413 s each on 16 vCPUs (AMD EPYC, Intel Xeon)."]}